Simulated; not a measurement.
{"formula": "NbNi3", "space_group": "Pmmn", "property": "relaxed structure and ground state", "method": {"name": "vdW-DF2", "program": "VASP 6.6.1", "in_general": "The crystal is relaxed with density functional theory in VASP, a plane-wave PAW code, using vdW-DF2, a nonlocal van der Waals functional, with spin. DFT starts from a learned potential's guess (PET-MAD or PET-OMat) where that lies near the starting structure, and from the starting structure too where the guess goes far. A few collinear magnetic orders are tried wherever a moment survives, and the relaxation keeps the starting symmetry unless such an order lowers it. All this is at 0 K, for perfectly ordered crystals, without zero-point energy, spin–orbit coupling or a Hubbard U. VASP gives the energies, forces and stresses, and our own optimiser moves the atoms and the cell, with the stress corrected for the finite cutoff."}, "values": {"volume_Å3_per_atom": 13.32, "density_g_per_cm3": 8.39, "formation_energy_eV_per_atom": -0.305, "band_gap_eV": 0.0, "magnetic_order": "none"}, "structure": {"origin_choice": 2, "cell": {"a": 4.365, "b": 5.239, "c": 4.658}, "sites": [["Nb", "2a", 0.25, 0.25, 0.1512], ["Ni", "2b", 0.25, 0.75, 0.1792], ["Ni", "4e", 0.25, 0, 0.6602]], "relaxed_in": "vdW-DF2", "starting_structure": "a measured one from the Crystallography Open Database", "before_relaxation": {"space_group": "Pmmn", "origin_choice": 2, "cell": {"a": 4.25, "b": 5.11, "c": 4.54}, "sites": [["Nb", "2a", 0.25, 0.25, 0.167], ["Ni", "2b", 0.25, 0.75, 0.167], ["Ni", "4e", 0.25, 0, 0.667]]}}, "measured": ["Measured at an unlisted temperature: a = 4.250 Å, b = 5.110 Å and c = 4.540 Å (Zhurnal Neorganicheskoi Khimii 3, 1626, 1958; COD 1522733). The relaxed volume is 8.0% larger. In the measured cell, the relaxed fractional coordinates put every atom within 0.08 Å of its measured place."], "notes_on_the_results": {"notes": ["Relaxed NbNi₃: space group Pmmn, 8 atoms in the primitive cell, 13.32 Å³ per atom, 8.39 g/cm³", "Neighbours: Nb has 12 Ni at 2.62 to 2.71 Å [anticuboctahedron]. Ni1 has 8 Ni (2 at 2.60, 4 at 2.65 and 2 at 2.75 Å) and 4 Nb (2 at 2.62 and 2 at 2.67 Å) [anticuboctahedron]. Ni2 has 8 Ni at 2.60 to 2.75 Å and 4 Nb (1 at 2.64, 2 at 2.69 and 1 at 2.71 Å) [anticuboctahedron]. The shortest Nb–Nb distance is 3.69 Å.", "Formation energy: −0.305 eV per atom, from bcc Nb (space group Im-3m) and ferromagnetic fcc Ni (space group Fm-3m).", "Magnetism: no moments. No lower state came from starting with parallel or opposed spins.", "Band gap (vdW-DF2): none, so it is a metal. The density of states at the Fermi level, averaged over about 0.1 eV, is 0.70 per eV per atom."]}, "run_times": {"this_calculation": ["VASP, vdW-DF2 single point, 12 runs (8 atoms): from 82 s (48 k-points, spin-polarised, light settings) to 4.1 min (240 k-points, spin-polarised, light settings) on 16 vCPUs, summing to 34 min.", "VASP, vdW-DF2 single point (16 atoms, 120 k-points, spin-polarised, light settings): 4.8 min on 32 vCPUs (Intel Xeon).", "The learned potential PET-OMat, finite-difference Hessian to precondition DFT's relaxation, 2 runs (8 atoms): 8 s each on 4 vCPUs (Intel Xeon).", "VASP, vdW-DF2 relaxation, 2 runs (8 atoms): 5.2 min (200 k-points, 4 steps) and 12 min (420 k-points, 3 steps) on 16 vCPUs.", "VASP, vdW-DF2 single point with band energies (8 atoms, 420 k-points, bands at 210 k-points): 3.4 min on 16 vCPUs (AMD EPYC).", "Together these used 17 vCPU-hours."]}}